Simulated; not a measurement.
{"material": "amorphous SiO₂/largely crystalline HfO₂ with an oxide layer of 50% In and 50% Li, at 3.6×10¹⁴ cations/cm²", "family": "thinner and thicker dipole layers between amorphous silica and largely crystalline hafnia", "design": {"dopant": "Li", "codopant": "In", "share": 50, "cations": 4}, "added_cations_1e14_per_cm2": {"In": 1.81, "Li": 1.81}, "method": "Learned potentials made this structure. NEP89 quenched the two films, and PET-MAD relaxed them, and then, with every mass set to 25 u, melted the middle of the stack at 5000 K, held it at 3200 K for 4.5 ps, cooled it to 1400 K in 9 ps and then to 100 K, and relaxed it. r²SCAN at 500 eV (PAW, Γ point, dipole correction) then relaxed it for up to 12 steps, towards 0.12 eV/Å. Atoms tagged 0 stayed where the potentials put them, and those tagged 2 moved as one body. The undoped stacks' and crystalline oxides' values were calculated beforehand in the DFT code, with the same PAW files. A threshold shift is the vacuum step of a blank, which is the same stack with a layer of HfO₂, less this stack's. The blank's layer has as many cations as this one. What HSE06 adds to the blank is taken from a blank with eight. No cell was tested for whether bonds still join the silica to the hafnia.", "check_against_measurements": "At this dose the method failed its check. With La, Al and Y, mean shifts from the blank were 0.165 V off, where predicting no shift gives 0.166, though the three came out in the measured order. From the stack with no layer, which wasn't the check's zero, they were 0.05 V off. The measured values were interpolated or scaled from other doses, and the other elements and quantities are unchecked at this one. No measured shift was compared for In. No measured shift was compared for Li.", "limits": "There is no silicon channel, gate metal or fixed charge, and the layer was put at the interface by hand. The potentials have no explicit long-range electrostatics. PET-MAD's energies favour large dipoles more than r²SCAN's do, so it probably exaggerates differences between layers. The slab's free faces can set its gap. The melt's height is fixed by an assumed volume for each oxide, which the added thickness mostly repeats.", "note": "This is one small glass. Its step scatters from glass to glass by 0.6 to 1.2 V, depending on the layer, so only the mean of many is a prediction. A state's shares are as the DFT code divides it among the atoms, and another division would give other shares.", "zero_of_the_shifts": "The blank only adds HfO₂ to HfO₂, which should shift nothing, yet its vacuum step lies 0.21 ± 0.05 V from that of the stack with no layer, for an unknown cause. So the zero of these shifts is unsure by about that much, and those from the blank were mostly more negative than the measured ones.", "threshold_shift_of_all_cells_V": {"mean": -0.477, "standard_error": 0.083, "cells": 128, "mean_from_the_stack_with_no_layer": -0.264}, "r2SCAN": {"vacuum_step_hafnia_less_silica_eV": -1.298, "slab_gap_eV": 3.761, "highest_filled_state_shares": {"O": 0.95, "Si": 0.0, "Hf": 0.05, "In": 0.0, "Li": 0.0}, "lowest_empty_state_shares": {"O": 0.55, "Si": 0.04, "Hf": 0.1, "In": 0.31, "Li": 0.01}, "threshold_shift_V": 0.621, "largest_force_left_eV_per_angstrom": 1.959, "dopants": {"In": {"effective_coordination_number": 4.17, "oxygen_bond_angstrom": 2.106, "share_of_its_oxygens_on_Si": 0.67, "share_of_its_oxygens_on_Hf": 0.56}, "Li": {"effective_coordination_number": 2.86, "oxygen_bond_angstrom": 1.95, "share_of_its_oxygens_on_Si": 0.33, "share_of_its_oxygens_on_Hf": 0.67}}, "Si_O_Si_bridges": 43, "oxygens_on_one_Si": 10, "O_O_bonds": 0}, "structure_from_the_learned_potentials": {"cell_angstrom": [10.5, 10.5, 27.0], "elements": "O Si O Si O O O O O O Si O Si O O O O Si O Si O O O Si O O Si O O O O Si Si Si O O Si O Si O O O O O O O Si Si Si O Si O Si Si O Si O O O O Si O Si Si O O O O O O Si O O Hf O O O O O O O Hf O O Hf O O Hf Hf Hf Hf O O O O O Hf O O O O O Hf O Hf Hf Hf O Hf O Hf Hf O O O Hf O Hf Hf O O O O Hf O O O O O O Hf O O Hf O O Hf O O Hf Hf O O O O In O Li Li O O In", "tags": "10001100010110110101101110011001111100011100111000100111100001000000010011211212221112221112221121211221212112211211211221221222211222112112221111111111", "positions_angstrom": [[1.539, 3.688, 9.68], [8.499, 0.38, 6.39], [6.005, 5.307, 7.982], [9.253, 5.872, 6.925], [9.107, 2.763, 11.251], [7.041, 3.642, 9.748], [2.183, 1.842, 8.171], [8.112, 10.235, 7.833], [0.698, 2.908, 6.251], [5.952, 9.014, 9.255], [9.8, 2.844, 7.098], [5.802, 6.257, 13.474], [1.027, 2.203, 9.225], [5.594, 0.103, 7.364], [1.692, 3.694, 14.404], [7.053, 9.704, 11.856], [1.512, 9.627, 7.84], [4.652, 8.849, 10.286], [10.091, 1.973, 8.434], [9.409, 6.858, 9.851], [4.326, 4.03, 9.759], [7.318, 10.379, 5.378], [6.755, 0.901, 9.807], [2.865, 4.149, 10.545], [6.041, 1.553, 12.38], [7.854, 5.862, 6.093], [1.434, 7.113, 6.076], [9.461, 0.062, 11.837], [3.143, 8.55, 9.696], [1.994, 0.681, 5.81], [9.397, 4.352, 7.464], [8.589, 9.173, 11.869], [10.157, 1.522, 11.642], [2.021, 2.651, 13.217], [8.778, 8.269, 13.191], [4.637, 10.337, 11.003], [5.011, 2.874, 6.175], [5.503, 6.865, 5.875], [4.252, 7.87, 5.883], [4.938, 7.756, 11.419], [0.456, 7.014, 10.351], [0.793, 1.272, 10.501], [9.069, 6.907, 8.189], [4.816, 9.271, 5.167], [8.663, 8.149, 10.558], [2.592, 5.665, 10.997], [8.088, 4.024, 10.926], [2.5, 8.381, 8.231], [2.096, 2.129, 6.566], [8.59, 2.023, 6.368], [1.398, 6.57, 11.674], [5.71, 4.23, 5.594], [5.738, 3.947, 8.859], [6.584, 4.864, 13.654], [6.492, 5.707, 16.327], [6.146, 0.418, 11.25], [0.372, 5.724, 12.632], [1.685, 7.072, 7.695], [0.053, 6.23, 5.957], [9.991, 10.393, 6.084], [1.025, 9.971, 6.31], [2.788, 3.245, 11.898], [6.66, 10.376, 8.546], [6.28, 5.552, 6.381], [3.852, 8.416, 7.35], [5.303, 1.534, 5.293], [3.381, 3.003, 6.141], [5.571, 2.79, 7.72], [1.128, 8.597, 5.481], [0.559, 1.967, 12.911], [5.718, 0.02, 5.741], [2.946, 6.941, 5.39], [10.021, 10.289, 16.183], [8.56, 8.956, 16.434], [6.516, 9.228, 20.013], [8.564, 2.352, 16.92], [6.619, 8.603, 16.314], [6.513, 3.981, 20.014], [5.696, 3.749, 14.514], [8.266, 3.655, 21.825], [8.266, 8.906, 21.826], [4.764, 5.095, 20.308], [1.242, 0.051, 18.254], [6.288, 3.285, 17.292], [10.025, 1.106, 17.645], [10.014, 9.229, 20.01], [1.272, 1.212, 21.773], [8.264, 10.344, 20.3], [1.534, 4.052, 16.313], [2.867, 1.224, 17.684], [6.412, 7.025, 17.802], [10.018, 1.254, 19.819], [4.766, 1.212, 21.772], [3.012, 3.982, 20.015], [7.133, 4.379, 12.192], [1.241, 7.742, 17.457], [4.766, 10.343, 20.301], [4.816, 0.355, 18.106], [1.263, 3.653, 21.833], [4.791, 9.703, 14.075], [4.649, 8.07, 17.903], [6.515, 6.505, 19.823], [3.014, 7.759, 21.405], [8.07, 4.98, 14.45], [3.014, 2.506, 21.4], [4.839, 4.386, 16.366], [10.015, 2.508, 21.401], [2.96, 10.429, 16.249], [4.675, 9.381, 16.175], [1.26, 8.906, 21.827], [1.265, 5.093, 20.308], [10.155, 6.479, 17.654], [8.435, 7.797, 18.019], [3.017, 1.259, 19.813], [8.166, 0.038, 18.077], [3.019, 6.828, 17.575], [4.761, 3.653, 21.829], [8.076, 4.274, 16.471], [6.6, 1.365, 17.614], [10.018, 3.978, 20.014], [8.258, 1.216, 21.77], [1.353, 5.274, 18.151], [1.271, 6.465, 21.777], [1.264, 10.345, 20.3], [8.35, 5.251, 18.171], [3.019, 6.509, 19.82], [3.013, 9.233, 20.018], [10.014, 6.504, 19.823], [8.267, 6.464, 21.778], [10.115, 4.847, 16.26], [4.993, 1.173, 14.0], [6.513, 1.255, 19.814], [4.766, 8.902, 21.826], [6.516, 7.756, 21.405], [3.697, 7.765, 15.555], [1.052, 2.367, 17.268], [10.015, 7.761, 21.402], [4.737, 5.477, 18.161], [9.569, 7.361, 15.79], [6.513, 2.507, 21.398], [8.267, 5.094, 20.305], [4.765, 6.462, 21.782], [3.502, 2.917, 16.773], [3.13, 1.634, 13.818], [5.914, 0.84, 15.799], [9.554, 6.473, 13.919], [2.14, 7.681, 12.58], [1.306, 9.427, 16.561], [6.537, 7.084, 11.876], [3.057, 5.394, 16.13], [8.795, 5.443, 10.463], [4.063, 7.711, 13.375]]}, "structure_after_r2SCAN": {"cell_angstrom": [10.5, 10.5, 27.0], "elements": "O Si O Si O O O O O O Si O Si O O O O Si O Si O O O Si O O Si O O O O Si Si Si O O Si O Si O O O O O O O Si Si Si O Si O Si Si O Si O O O O Si O Si Si O O O O O O Si O O Hf O O O O O O O Hf O O Hf O O Hf Hf Hf Hf O O O O O Hf O O O O O Hf O Hf Hf Hf O Hf O Hf Hf O O O Hf O Hf Hf O O O O Hf O O O O O O Hf O O Hf O O Hf O O Hf Hf O O O O In O Li Li O O In", "tags": "10001100010110110101101110011001111100011100111000100111100001000000010011211212221112221112221121211221212112211211211221221222211222112112221111111111", "positions_angstrom": [[1.506, 3.769, 9.546], [8.499, 0.38, 6.39], [6.005, 5.307, 7.982], [9.253, 5.872, 6.925], [9.093, 2.769, 11.205], [7.074, 3.644, 9.692], [2.183, 1.842, 8.171], [8.112, 10.235, 7.833], [0.698, 2.908, 6.251], [5.985, 8.998, 9.228], [9.8, 2.844, 7.098], [6.043, 6.501, 13.358], [1.026, 2.245, 9.199], [5.594, 0.103, 7.364], [1.774, 3.929, 14.195], [7.114, 9.714, 11.854], [1.512, 9.627, 7.84], [4.666, 8.86, 10.236], [10.091, 1.973, 8.434], [9.483, 6.87, 9.829], [4.336, 4.016, 9.706], [7.318, 10.379, 5.378], [6.777, 0.891, 9.806], [2.852, 4.23, 10.384], [6.037, 1.577, 12.351], [7.854, 5.862, 6.093], [1.434, 7.113, 6.076], [9.521, 0.09, 11.836], [3.141, 8.592, 9.686], [1.994, 0.681, 5.81], [9.397, 4.352, 7.464], [8.641, 9.217, 11.941], [10.174, 1.581, 11.621], [2.004, 2.798, 13.085], [8.936, 8.481, 13.398], [4.673, 10.332, 10.967], [5.011, 2.874, 6.175], [5.503, 6.865, 5.875], [4.252, 7.87, 5.883], [4.964, 7.734, 11.318], [0.531, 7.215, 10.205], [0.831, 1.35, 10.506], [9.069, 6.907, 8.189], [4.816, 9.271, 5.167], [8.693, 8.0, 10.797], [2.696, 5.803, 10.658], [8.151, 4.061, 10.82], [2.5, 8.381, 8.231], [2.096, 2.129, 6.566], [8.59, 2.023, 6.368], [1.551, 6.663, 11.433], [5.71, 4.23, 5.594], [5.738, 3.947, 8.859], [6.778, 5.086, 13.509], [6.808, 5.886, 16.047], [6.169, 0.423, 11.252], [0.531, 5.656, 12.228], [1.685, 7.072, 7.695], [0.053, 6.23, 5.957], [9.991, 10.393, 6.084], [1.025, 9.971, 6.31], [2.722, 3.391, 11.754], [6.66, 10.376, 8.546], [6.28, 5.552, 6.381], [3.852, 8.416, 7.35], [5.303, 1.534, 5.293], [3.381, 3.003, 6.141], [5.571, 2.79, 7.72], [1.128, 8.597, 5.481], [0.518, 2.105, 12.892], [5.718, 0.02, 5.741], [2.946, 6.941, 5.39], [10.25, 10.399, 15.774], [8.973, 8.955, 15.384], [6.847, 9.484, 19.704], [8.892, 2.502, 16.571], [6.969, 8.776, 15.889], [6.844, 4.237, 19.705], [5.905, 3.985, 14.331], [8.597, 3.911, 21.516], [8.596, 9.162, 21.516], [5.094, 5.352, 19.998], [1.552, 0.207, 17.9], [6.628, 3.454, 17.06], [10.288, 1.178, 17.311], [10.345, 9.485, 19.7], [1.603, 1.469, 21.463], [8.595, 10.6, 19.99], [1.834, 4.228, 16.12], [3.148, 1.408, 17.383], [6.922, 7.256, 17.452], [10.348, 1.511, 19.509], [5.097, 1.469, 21.463], [3.343, 4.238, 19.706], [7.206, 4.601, 12.016], [1.637, 7.965, 17.266], [5.097, 10.599, 19.991], [5.132, 0.508, 17.829], [1.594, 3.909, 21.523], [4.944, 9.763, 13.861], [5.098, 8.229, 17.66], [6.846, 6.761, 19.514], [3.345, 8.015, 21.095], [8.324, 5.096, 14.209], [3.345, 2.762, 21.09], [5.137, 4.543, 16.168], [10.346, 2.765, 21.091], [3.387, 10.709, 15.879], [5.066, 9.528, 16.042], [1.591, 9.162, 21.517], [1.596, 5.35, 19.998], [10.534, 6.765, 17.326], [8.877, 8.036, 17.274], [3.348, 1.515, 19.503], [8.491, 0.324, 17.907], [3.399, 7.008, 17.299], [5.091, 3.909, 21.519], [8.388, 4.427, 16.249], [6.955, 1.525, 17.33], [10.349, 4.234, 19.704], [8.588, 1.472, 21.46], [1.69, 5.473, 17.857], [1.602, 6.722, 21.467], [1.594, 10.601, 19.99], [8.625, 5.544, 17.879], [3.35, 6.765, 19.511], [3.344, 9.49, 19.708], [10.345, 6.761, 19.513], [8.597, 6.721, 21.469], [10.394, 5.054, 16.02], [4.921, 1.2, 13.937], [6.844, 1.512, 19.504], [5.097, 9.159, 21.516], [6.846, 8.013, 21.095], [3.903, 7.987, 15.444], [1.324, 2.515, 16.987], [10.346, 8.017, 21.092], [5.036, 5.643, 17.892], [10.36, 7.511, 15.307], [6.844, 2.764, 21.088], [8.598, 5.351, 19.996], [5.096, 6.718, 21.473], [3.765, 3.082, 16.462], [3.076, 1.728, 13.614], [6.174, 0.973, 15.539], [9.947, 6.344, 13.709], [2.24, 7.666, 12.484], [1.705, 9.556, 16.168], [6.62, 7.119, 11.576], [3.379, 5.558, 15.84], [8.976, 5.393, 10.325], [4.208, 7.784, 13.295]]}, "run_times": ["melt and quench of 2 cells with the learned potential PET-MAD, 64 runs (152 atoms): 3,425 to 6,943 s each on 4 vCPUs (AMD EPYC, Intel Xeon).", "r²SCAN relaxation, 128 runs (152 atoms): 103 to 882 s each on 16 vCPUs (AMD EPYC, Intel Xeon).", "HSE06 single point, 4 runs (152 atoms): 341 to 690 s each on 16 vCPUs (AMD EPYC, Intel Xeon)."]}